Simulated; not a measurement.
{"formula": "CrPt2Cu", "space_group": "I4/mmm", "property": "magnetocrystalline anisotropy and orbital moments", "method": {"name": "r²SCAN with spin–orbit coupling, in the projected form, by second variation, summed by tetrahedra", "program": "dft", "known_error": "On 20 ferromagnetic metals in our tests, given their measured structures and orders, it had the measured easy direction for 16 and the anisotropy constant within a factor of two for 10, but another order can reverse its sign. r²SCAN has no unique form for spins that can tilt. On 60 random magnets with small cells, in the DFT code but with smearing, older PAW data and coarser k-meshes, the spin–orbit part in its multicollinear form, which we trust less, differed from the projected form's by a median of 21%, and had the other sign for 6. In the projected form, second variation came within 10% of self-consistent runs for 56 of the 58 of those that had both."}, "notes": ["In the calculated order, spins are opposed in half of the Cr–Cr pairs at 3.89 Å and in 3/4 at 4.59 Å. The real crystal's pattern can be another.", "With so heavy an element, second variation can be a third off a self-consistent result.", "The anisotropy is for 0 K, and includes the dipolar energy. We haven't tested the orbital moments against measurements.", "The remaining notes are on the crystal's structure and ground state.", "r²SCAN can give a metal moments that are too large, or that the real one lacks, and can choose the wrong order."], "structure": {"cell": {"a": 3.891, "c": 7.358}, "sites": [["Cr", "2a", 0, 0, 0], ["Pt", "4d", 0, 0.5, 0.25], ["Cu", "2b", 0, 0, 0.5]], "relaxed_in": "r²SCAN", "starting_structure": "a calculated one from the Alexandria database"}, "values": {"anisotropy_constant_MJ_per_m3": 3.96, "anisotropy_energy_meV_per_magnetic_atom": 1.4, "easy_axis": "[110]", "hard_axis": "c", "direction_is_clear_of_the_k_point_error": true, "orbital_moments_μB": {"spins along [110]": {"Cr": 0.076}, "spins along [1 −1 0]": {"Cr": 0.073}}}, "ground_state": {"method": "r²SCAN", "program": "dft", "energy_above_hull_meV_per_atom": 0, "magnetic_order": "antiferromagnetic"}, "notes_on_the_results": {"notes": ["Spin–orbit coupling is added to the collinear state by second variation. In r²SCAN the spin moments within atomic spheres are Cr ±2.97 μB.", "The easiest direction is [110]. Spins along [1 −1 0] cost 1.38 meV per magnetic atom more, and along c, the hardest, 2.55. The barrier between the first two is K = 3.96 MJ/m³, to within about 0.49 from the k-points and how they are summed. The order has less symmetry than the crystal, and this is for the domain whose spins are reversed by the shortest step along [1 −1 0] and kept by that along [110].", "In meV per magnetic atom, the energy along [1 −1 0] less that along [110] is made of +1.03 from spin–orbit coupling in second variation with smearing, +0.34 from removing the smearing and +0.00 from the dipolar fields between the atoms (without a sample's shape). Half the change in each element's spin–orbit energy is Cr −0.03, Pt +0.46, Cu −0.05. That splits what two elements cause together equally between them, and would add up to the first part if second order were exact. Here the shares add up to +0.39, which is far from it, so they are at best a rough guide to which element causes the anisotropy.", "Orbital moments are means over a site's atoms, projected on orthogonalised (Löwdin) atomic orbitals, in second variation, and positive where parallel to the atom's spin.", "The dipolar part is summed over the spin density of the run without spin–orbit coupling. It leaves out each atom's field on itself, taking an atom to be all the points that lie nearest to it.", "In its projected form, r²SCAN sees the spin density only along the direction that is being tested, so a tilt of the spins away from that direction has no exchange field.", "The finest k-mesh has 5,184 points. The directions' energies are summed on it by tetrahedra, which have no smearing but converge more slowly with the k-mesh. The density, the spin and orbital moments and the elements' shares have a Gaussian smearing of 0.1 eV. The PAW data and the cutoff, of 627 eV, are the defaults of the DFT code."]}, "run_times": {"this_property": ["r²SCAN single point (16 atoms, 192 k-points, spin-polarised): 49 s on 8 vCPUs (Intel Xeon).", "NumPy and SciPy, dipolar sum over the spin density: 8 s on 8 vCPUs (Intel Xeon).", "r²SCAN single point with force-theorem magnetic anisotropy, continued from the converged state, 2 runs (16 atoms, 192 k-points, spin-polarised): 11 min (1,536-point k-mesh for the non-self-consistent bands) and 25 min (5,184-point k-mesh for the non-self-consistent bands) on 8 vCPUs (Intel Xeon).", "Together these used 4.9 vCPU-hours."]}}